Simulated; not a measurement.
{"formula": "CaSc2Se4", "space_group": "Fd-3m", "property": "refractive index and optical absorption", "method": {"name": "r²SCAN+rVV10 by independent particles, moved to HSE06's gap, without excitons, local fields, phonons or spin–orbit coupling", "program": "dft", "known_error": "In our tests on 54 crystals with direct gaps over 1.2 eV, it missed the refractive index measured below the gap by 3% on average, while Abbe numbers were about a quarter too high, and absorption near the edge was often only half the measured."}, "notes": ["The onsets share the error of HSE06's gap. In our tests on 150 semiconductors to which it gave 1 to 4 eV, HSE06 missed the measured gap by 0.3 eV on average, and was up to about 1 eV too narrow in ionic ones.", "The remaining notes are on the crystal's structure and ground state.", "The gap in r²SCAN+rVV10 is typically 20 to 30% too narrow, by our tests."], "caution": "Some of these results are doubtful; see the notes after them.", "structure": {"origin_choice": 2, "cell": {"a": 11.49}, "sites": [["Ca", "8a", 0.125, 0.125, 0.125], ["Sc", "16d", 0.5, 0.5, 0.5], ["Se", "32e", 0.2636, 0.2636, 0.2636]], "relaxed_in": "r²SCAN+rVV10", "starting_structure": "a calculated one from the Open Quantum Materials Database"}, "values": {"refractive_index_at_long_wavelengths": 2.45, "electronic_permittivity": 5.98, "refractive_index_at_589_nm": 2.65, "abbe_number": null, "onset_of_direct_absorption_at_1_per_μm_eV": 2.77, "onset_above_band_gap_eV": 0.16, "onset_of_direct_absorption_at_10_per_μm_eV": 3.19, "direct_absorption_at_589_nm_per_μm": 0, "efficiency_of_an_ideal_solar_cell_0.5_μm_thick_by_direct_absorption_percent": 7.8}, "ground_state": {"method": "r²SCAN+rVV10", "program": "dft", "energy_above_hull_meV_per_atom": 105, "magnetic_order": "none"}, "notes_on_the_results": {"notes": ["Every transition is moved up by 0.65 eV, which makes the least direct gap 2.61 eV, as in HSE06. That is also its band gap.", "The transition across r²SCAN+rVV10's least direct gap, at Γ, is weak: its Kane energy 2|p|²/m is 0.22 eV, as a mean over polarisations. Several states lie at each end, and the Kane energy is summed over those at one end. The first transition at that point whose mean Kane energy is 1 eV or more lies 0.75 eV higher.", "Up to 10 eV, the mean ε₂, smoothed by 0.1 eV, has peaks of 8.0 at 3.6 eV, 11 at 5.3 eV and 7.5 at 6.8 eV.", "The index rises by 0.2165 from 656 to 486 nm, for an Abbe number of 7.6, which doesn't count, since the crystal absorbs at or near those wavelengths.", "Sunlight (AM1.5G) offers 4.9 mA/cm² above the band gap of 2.61 eV, of which a film 500 nm thick on a mirror, with no reflection at its front, absorbs 3.7. With only the radiative loss of a perfect absorber with that gap, a film's efficiency would be 7.8%.", "Spin–orbit coupling, which is left out, narrows the least direct gap by 0.14 eV, and may move the onsets by as much.", "The remaining notes are on the crystal's structure and ground state.", "Another structure of this formula, one built by analogy with a form of CaSc₂S₄, in space group Pnma, lies 97 meV per atom below the crystal."]}, "run_times": {"this_property": ["HSE06 single point with band energies (14 atoms, 3×3×3 k-mesh, bands at 3 k-points): 46 s on 16 vCPUs (Intel Xeon).", "r²SCAN+rVV10 single point with independent-particle optics (14 atoms, 4×4×4 k-mesh, 194 bands, k·p interpolation between the k-points): 1.9 min on 4 vCPUs (Intel Xeon).", "r²SCAN+rVV10 single point with independent-particle optics (14 atoms, 4×4×4 k-mesh, 1 k-point for the optics, 56 empty bands): 65 s on 4 vCPUs (Intel Xeon).", "Together these used 24 vCPU-minutes."]}}